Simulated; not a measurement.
{"formula": "SrCaCrNbO6", "space_group": "Pc", "property": "electric field gradients and quadrupole couplings", "method": {"name": "r²SCAN+U (U = 1 eV on Cr)", "program": "dft", "known_error": "In our tests on 74 crystals, none a known magnet or with a U, 83 quadrupole couplings lay typically 10% from the measured ones, but small ones can be far off, and in four salts with nearly degenerate d orbitals Fe's Mössbauer splittings were mostly 1.6 to 3 times too large."}, "notes": ["The gradients are for atoms at rest. Vzz is the tensor's principal value of largest size. A coupling is the size of eQVzz/h, for the isotope's tabulated quadrupole moment Q (Stone, IAEA, INDC(NDS)-0833, 2021). A site's number counts its element's sites in the structure's order.", "The gradients are those of the magnetic state, whose order, uneven filling of the orbitals or slight distortion can give a site a gradient or an asymmetry that the structure's symmetry forbids. Where it makes a site's atoms differ, the largest is given. An NQR line leaves out the hyperfine field of that order, which would split it.", "The remaining notes are on the crystal's structure and ground state.", "In our tests on oxides, the gap in r²SCAN with a U missed measured ones by 0.5 eV on average, and was about as often too wide as too narrow.", "r²SCAN+U can choose the wrong magnetic order, or give one to a crystal that really has none."], "caution": "Some of these results are doubtful; see the notes after them.", "structure": {"cell": {"a": 5.507, "b": 5.541, "c": 9.541, "beta": 125.2}, "sites": [["Sr", "2a", 0, 0.2304, 0], ["Ca", "2a", 0.4867, 0.2882, 0.4982], ["Cr", "2a", 0.2462, 0.2488, 0.7494], ["Nb", "2a", 0.7468, 0.2478, 0.2501], ["O", "2a", 0.0707, 0.0372, 0.2872], ["O", "2a", 0.4427, 0.4747, 0.2212], ["O", "2a", 0.4969, 0.0365, 0.7115], ["O", "2a", 0.55, 0.2669, -0.0001], ["O", "2a", 0.9211, 0.2405, 0.4994], ["O", "2a", 1.0024, 0.4755, 0.7801]], "relaxed_in": "r²SCAN+U (U = 1 eV on Cr)", "starting_structure": "a calculated one from the Materials Project"}, "values": {"sites": {"Sr": {"Vzz_1e21_V_per_m2": -3.86, "asymmetry": 0.72, "isotope": "87Sr", "quadrupole_coupling_size_MHz": 28.5, "highest_NQR_line_MHz": 4.54}, "Ca": {"Vzz_1e21_V_per_m2": -1.79, "asymmetry": 0.46, "isotope": "43Ca", "quadrupole_coupling_size_MHz": 1.77, "highest_NQR_line_MHz": 0.371}, "Cr": {"Vzz_1e21_V_per_m2": 0.197, "asymmetry": 0.62, "isotope": "53Cr", "quadrupole_coupling_size_MHz": 0.714, "highest_NQR_line_MHz": 0.38}, "Nb": {"Vzz_1e21_V_per_m2": 0.74, "asymmetry": 0.89, "Vzz_axis": "at 63° to its shortest bond (to O)", "isotope": "93Nb", "quadrupole_coupling_size_MHz": 5.71, "highest_NQR_line_MHz": 0.887}, "O1": {"Vzz_1e21_V_per_m2": 3.13, "asymmetry": 0.33, "isotope": "17O", "quadrupole_coupling_size_MHz": 1.94, "highest_NQR_line_MHz": 0.569}, "O2": {"Vzz_1e21_V_per_m2": 2.99, "asymmetry": 0.62, "isotope": "17O", "quadrupole_coupling_size_MHz": 1.85, "highest_NQR_line_MHz": 0.522}, "O3": {"Vzz_1e21_V_per_m2": 3.09, "asymmetry": 0.31, "isotope": "17O", "quadrupole_coupling_size_MHz": 1.91, "highest_NQR_line_MHz": 0.563}, "O4": {"Vzz_1e21_V_per_m2": 3.17, "asymmetry": 0.54, "isotope": "17O", "quadrupole_coupling_size_MHz": 1.96, "highest_NQR_line_MHz": 0.56}, "O5": {"Vzz_1e21_V_per_m2": 3.12, "asymmetry": 0.31, "isotope": "17O", "quadrupole_coupling_size_MHz": 1.93, "highest_NQR_line_MHz": 0.569}, "O6": {"Vzz_1e21_V_per_m2": 3.15, "asymmetry": 0.58, "isotope": "17O", "quadrupole_coupling_size_MHz": 1.95, "highest_NQR_line_MHz": 0.553}}}, "ground_state": {"method": "r²SCAN+U", "program": "dft", "energy_above_hull_meV_per_atom": 13, "magnetic_order": "antiferromagnetic"}, "notes_on_the_results": {"notes": ["By Löwdin's projections, Nb's d orbitals hold 3.13 electrons, and dxy + dx²−y² − (dxz + dyz)/2 − dz² is +0.01, with z along the axis of Vzz. These counts move charge from anions to cations, so they compare only between sites with like neighbours, and to about 0.03 electron. A positive imbalance makes Vzz more positive, but uneven p orbitals, which aren't counted, often outweigh it.", "Where the asymmetry is near 1, Vzz's sign and axis say little."]}, "run_times": {"this_property": ["r²SCAN+U single point with electric field gradients (40 atoms, 75 k-points, spin-polarised): 42 s on 16 vCPUs (AMD EPYC).", "r²SCAN+U single point (40 atoms, 75 k-points, spin-polarised): 83 s on 16 vCPUs (AMD EPYC).", "Together these used 33 vCPU-minutes."]}}